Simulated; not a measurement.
{"formula": "Li4Y3BiS8", "space_group": "R-3m", "property": "effective masses", "method": {"name": "r²SCAN without spin–orbit coupling or phonons, as the bare bands' conductivity masses, averaged over each edge's carriers at 300 K", "program": "The DFT code and BoltzTraP2 26.3.1", "known_error": "Without spin–orbit coupling, masses in compounds of Tl, Pb, Bi, Po or At can be far off, and in our tests on two lead chalcogenides were about four times the measured ones or more."}, "notes": ["A carrier's mass is the harmonic mean over directions.", "The distance to the next band is the least at one k-point, among the states within 0.1 eV of the edge.", "Spin–orbit coupling on its heavy atoms can change the masses markedly.", "The calculated cell is nearly 4 copies of a smaller one. That folds the bands, so the next band can be the same one, brought from another wavevector.", "The remaining notes are on the crystal's structure and ground state.", "Without spin–orbit coupling, the gap in r²SCAN of a compound of Pb, Bi or Po can be far wider than the real one, as it is in PbTe and Bi₂Te₃.", "With spin–orbit coupling a gap in r²SCAN is usually too narrow, so it needn't be nearer the real one than the gap without."], "values": {"electron_mass_mₑ": 0.62, "electron_masses_by_direction_mₑ": {"in the ab plane": 0.58, "along c": 0.73}, "electron_density_of_states_mass_mₑ": 1.0, "effective_density_of_conduction_states_at_300_K_per_cm3": 2.5e+19, "distance_to_the_next_conduction_band_eV": 0.0, "hole_mass_mₑ": 0.76, "hole_masses_by_direction_mₑ": {"in the ab plane": 0.64, "along c": 1.2}, "hole_density_of_states_mass_mₑ": 2.3, "effective_density_of_valence_states_at_300_K_per_cm3": 8.5e+19, "distance_to_the_next_valence_band_eV": 0.68}, "structure": {"cell": {"a": 7.86, "c": 18.608}, "sites": [["Li", "3a", 0, 0, 0], ["Li", "9e", 0.5, 0, 0], ["Y", "9d", 0.5, 0, 0.5], ["Bi", "3b", 0, 0, 0.5], ["S", "6c", 0, 0, 0.2494], ["S", "18h", 0.1637, 0.8363, 0.0823]], "relaxed_in": "r²SCAN", "starting_structure": "a calculated one from the Alexandria database"}, "ground_state": {"method": "r²SCAN", "program": "dft", "energy_above_hull_meV_per_atom": 3, "magnetic_order": "none"}, "notes_on_the_results": {"notes": ["Two bands meet at the conduction bottom, to within 5 meV."]}, "run_times": {"this_property": ["r²SCAN single point with band energies (16 atoms, 3×3×3 k-mesh, bands at 28 k-points): 20 s on 4 vCPUs (Intel Xeon).", "r²SCAN single point with band energies, 4 runs (16 atoms, 3×3×3 k-mesh): from 15 s (bands at 158 k-points) to 25 s (bands at 320 k-points) on 16 vCPUs (Intel Xeon), summing to 79 s.", "BoltzTraP2, band interpolation and Boltzmann transport (16 atoms, 4 bands, 404 irreducible k-points): 4 s on 4 vCPUs (Intel Xeon).", "Together these used 23 vCPU-minutes."]}}